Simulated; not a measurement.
{"formula": "Zr6PtZn5", "space_group": "Immm", "property": "electric field gradients and quadrupole couplings", "method": {"name": "r²SCAN", "program": "dft", "known_error": "These runs use the DFT code's usual PAW data, as the ground state did."}, "notes": ["The gradients are for atoms at rest. Vzz is the tensor's principal value of largest size. A coupling is the size of eQVzz/h, for the isotope's tabulated quadrupole moment Q (Stone, IAEA, INDC(NDS)-0833, 2021). A site's number counts its element's sites in the structure's order.", "Spin–orbit coupling is left out, which can move the gradients at and beside Pt. In our tests it moved some heavy elements' by next to nothing, and Bi's in Bi₂Se₃ by over half.", "We haven't compared a gradient at Pt with measurement, so the known error doesn't cover it.", "The gradients are those of the magnetic state, whose order, uneven filling of the orbitals or slight distortion can give a site a gradient or an asymmetry that the structure's symmetry forbids. Where it makes a site's atoms differ, the largest is given. An NQR line leaves out the hyperfine field of that order, which would split it."], "caution": "Some of these results are doubtful; see the notes after them.", "values": {"sites": {"Zr1": {"Vzz_1e21_V_per_m2": -2.83, "asymmetry": 0.82, "isotope": "91Zr", "quadrupole_coupling_size_MHz": 12.0, "highest_NQR_line_MHz": 3.28}, "Zr2": {"Vzz_1e21_V_per_m2": -2.61, "asymmetry": 0.29, "isotope": "91Zr", "quadrupole_coupling_size_MHz": 11.1, "highest_NQR_line_MHz": 3.27}, "Pt": {"Vzz_1e21_V_per_m2": 2.36, "asymmetry": 0.07, "Vzz_axis": "along c"}, "Zn1": {"Vzz_1e21_V_per_m2": 2.92, "asymmetry": 0.0, "isotope": "67Zn", "quadrupole_coupling_size_MHz": 8.62, "highest_NQR_line_MHz": 2.58}, "Zn2": {"Vzz_1e21_V_per_m2": -1.48, "asymmetry": 0.21, "isotope": "67Zn", "quadrupole_coupling_size_MHz": 4.37, "highest_NQR_line_MHz": 1.3}, "Zn3": {"Vzz_1e21_V_per_m2": -0.27, "asymmetry": 0.46, "isotope": "67Zn", "quadrupole_coupling_size_MHz": 0.808, "highest_NQR_line_MHz": 0.233}}}, "structure": {"cell": {"a": 4.73, "b": 6.564, "c": 14.248}, "sites": [["Zr", "4g", 0, 0.2509, 0], ["Zr", "8l", 0, 0.2497, 0.3334], ["Pt", "2b", 0, 0.5, 0.5], ["Zn", "2c", 0.5, 0.5, 0], ["Zn", "4i", 0, 0, 0.1695], ["Zn", "4j", 0.5, 0, 0.3325]], "relaxed_in": "r²SCAN", "starting_structure": "a calculated one from the Alexandria database"}, "ground_state": {"method": "r²SCAN", "program": "dft", "energy_above_hull_meV_per_atom": 65, "magnetic_order": "ferromagnetic", "kind_of_order_is_decided_in_this_method": false}, "notes_on_the_results": {"notes": ["By Löwdin's projections in the DFT code, Pt's d orbitals hold 8.90 electrons, and dxy + dx²−y² − (dxz + dyz)/2 − dz² is −0.01, with z along the axis of Vzz. These counts move charge from anions to cations, so they compare only between sites with like neighbours, and to about 0.03 electron. A positive imbalance makes Vzz more positive, but uneven p orbitals, which aren't counted, often outweigh it.", "The gradient at Pt is what is left of large parts that cancel.", "At Zr1, Zr2, Zn1, Zn2 and Zn3, a coarser mesh of k-points may change the gradient by up to a quarter, or by 0.04 × 10²¹ V/m² where it is small.", "Where the asymmetry is near 1, Vzz's sign and axis say little.", "The remaining notes are on the crystal's structure and ground state.", "The magnetic order is undecided, since the lowest states are too close to rank with confidence. DFT often gives a metal weak moments that the real one lacks, so this one's may not be real."]}, "run_times": {"this_property": ["r²SCAN single point with electric field gradients (12 atoms, 1,024 k-points, spin-polarised): 3.4 min on 16 vCPUs (Intel Xeon).", "r²SCAN single point with electric field gradients on a coarser k-mesh as a check (12 atoms, 432 k-points, spin-polarised): 3.1 min on 4 vCPUs (Intel Xeon).", "r²SCAN single point (12 atoms, 432 k-points, spin-polarised): 53 s on 16 vCPUs (AMD EPYC).", "Together these used 81 vCPU-minutes."]}}